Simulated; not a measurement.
{"formula": "Cs10O3I4", "space_group": "I4/mmm", "property": "electric field gradients and quadrupole couplings", "method": {"name": "r²SCAN+rVV10", "program": "dft", "known_error": "In our tests on 74 crystals, 83 quadrupole couplings of various elements lay typically 10% from the measured ones, and within 25% four times in five, though small ones can be far off."}, "notes": ["The gradients are for atoms at rest. Vzz is the tensor's principal value of largest size. A coupling is the size of eQVzz/h, for the isotope's tabulated quadrupole moment Q (Stone, IAEA, INDC(NDS)-0833, 2021). A site's number counts its element's sites in the structure's order.", "Spin–orbit coupling is left out, which can move the gradients at and beside I. In our tests it moved some heavy elements' by next to nothing, and Bi's in Bi₂Se₃ by over half."], "caution": "The crystal's structure or ground state is in some doubt; see the notes after the results.", "values": {"sites": {"Cs1": {"Vzz_1e21_V_per_m2": -31.0, "asymmetry": 0.04, "isotope": "133Cs", "quadrupole_coupling_size_MHz": 2.58, "highest_NQR_line_MHz": 0.552}, "Cs2": {"Vzz_1e21_V_per_m2": -30.0, "asymmetry": 0.0, "isotope": "133Cs", "quadrupole_coupling_size_MHz": 2.49, "highest_NQR_line_MHz": 0.533}, "Cs3": {"Vzz_1e21_V_per_m2": -15.7, "asymmetry": 0.0, "isotope": "133Cs", "quadrupole_coupling_size_MHz": 1.3, "highest_NQR_line_MHz": 0.278}, "Cs4": {"Vzz_1e21_V_per_m2": -29.0, "asymmetry": 0.07, "isotope": "133Cs", "quadrupole_coupling_size_MHz": 2.41, "highest_NQR_line_MHz": 0.515}, "O1": {"Vzz_1e21_V_per_m2": 0.22, "asymmetry": 0.0, "isotope": "17O", "quadrupole_coupling_size_MHz": 0.135, "highest_NQR_line_MHz": 0.04}, "O2": {"Vzz_1e21_V_per_m2": 0.169, "asymmetry": 0.0, "isotope": "17O", "quadrupole_coupling_size_MHz": 0.104, "highest_NQR_line_MHz": 0.031}, "I1": {"Vzz_1e21_V_per_m2": -1.79, "asymmetry": 0.0, "Vzz_axis": "along c (towards a neighbouring Cs)", "isotope": "127I", "quadrupole_coupling_size_MHz": 29.7, "highest_NQR_line_MHz": 8.92}, "I2": {"Vzz_1e21_V_per_m2": -1.79, "asymmetry": 0.0, "Vzz_axis": "along c", "isotope": "127I", "quadrupole_coupling_size_MHz": 29.8, "highest_NQR_line_MHz": 8.95}}}, "structure": {"cell": {"a": 5.799, "c": 41.909}, "sites": [["Cs", "4c", 0, 0.5, 0], ["Cs", "4e", 0, 0, 0.069], ["Cs", "4e", 0, 0, 0.2054], ["Cs", "8g", 0, 0.5, 0.1361], ["O", "2a", 0, 0, 0], ["O", "4e", 0, 0, 0.1403], ["I", "4e", 0, 0, 0.3006], ["I", "4e", 0, 0, 0.4329]], "relaxed_in": "r²SCAN+rVV10", "starting_structure": "a guess, made by putting other elements into a known structure and scaling its cell"}, "ground_state": {"method": "r²SCAN+rVV10", "program": "dft", "energy_above_hull_meV_per_atom": 56, "magnetic_order": "none"}, "notes_on_the_results": {"notes": ["By Löwdin's projections, I1's p orbital along the axis of Vzz holds 1.79 electrons, and the two across it 1.78 each on average; I2's p orbital along the axis of Vzz holds 1.77 electrons, and the two across it 1.76 each on average. These counts move charge from anions to cations, so they compare only between sites with like neighbours, and to about 0.03 electron. In our tests an imbalance of under 0.2 electron followed the gradient poorly.", "The remaining notes are on the crystal's structure and ground state.", "At its size, the gap in r²SCAN+rVV10 is typically 20 to 40% too narrow, by our tests, and can be under half the real one."]}, "run_times": {"this_property": ["r²SCAN+rVV10 single point with electric field gradients (17 atoms, 81 k-points): 21 s on 16 vCPUs (Intel Xeon).", "r²SCAN+rVV10 single point (17 atoms, 81 k-points): 35 s on 16 vCPUs (Intel Xeon).", "Together these used 15 vCPU-minutes."]}}